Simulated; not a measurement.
{"formula": "SiC", "space_group": "P6_3mc", "property": "a dopant's or impurity's charge states, levels and formation energy", "of": {"defect": "Ba on Si's site", "site": ["Si", "2a", 0, 0, 0]}, "series": ["Guests on Si's site in SiC (P6_3mc)", "Ba on Si's site in different crystals"], "results": {"r²SCAN": {"method": {"name": "r²SCAN supercell at one k-point, searched from several starting structures in PBEsol, corrected for its size, and set against HSE06's band edges, with the energies of the states that are stable or nearly so from a larger supercell of 184 atoms", "program": "VASP 6.6.1 for the supercells and the alignment of the band edges, and our DFT code for the host's permittivities, gap in HSE06 and competing phases, with our own scripts for the search, the relaxations and the size correction", "known_error": "As it's run here, against 16 measured levels of s and p elements on a site (12 in Si or Ge), this method was 0.09 eV off on average, or 7% of the gap (34% at worst), where guessing mid-gap is 31% off. That passed our mark. It gave no value for 2 more. The tests of the method as it's run here weren't blind: the calculation, and our rules for which values count, were refined after results on those cases had been seen, though nothing was fitted to them. Formation energies were checked only for 8 interstitial 3d metals in Si, and were 0.43 eV (16%) from measured ones on average, and mostly too low.", "formation_energies": "They are VASP's, all raised by 0.02 eV, which is our DFT code's difference from it on single points at a charge of 0, each with its own elements. That is because VASP's PAW files here are lighter."}, "values": {"host_band_gap_in_HSE06_eV": 3.14, "stable_charges": [2, 1, 0, -1, -2], "transition_levels": [{"charges": "+2/+1", "above_valence_band_eV": 0.79, "below_conduction_band_eV": 2.35}, {"charges": "+1/0", "above_valence_band_eV": 1.22, "below_conduction_band_eV": 1.92}, {"charges": "0/-1", "above_valence_band_eV": 1.66, "below_conduction_band_eV": 1.48}, {"charges": "-1/-2", "above_valence_band_eV": 2.08, "below_conduction_band_eV": 1.06}], "formation_energy_with_fermi_level_at_valence_band_top_eV": {"+2": 7.15, "+1": 7.93, "0": 9.16, "-1": 10.81, "-2": 12.89}, "formation_energy_with_fermi_level_in_mid_gap_eV": 9.16, "growth_for_these_energies": {"favours_the_defect": "most", "chemical_potentials_from_elements_at_0_K_eV": {"Ba": -0.53, "Si": -0.52}, "in_equilibrium_with": ["solid BaC₆ from the Materials Project", "solid BaSi from the Materials Project"]}, "unpaired_electrons": {"+2": null, "+1": 3, "0": 2, "-1": 1, "-2": 0}, "capture_of_a_carrier": {"charge_before": -1, "captures": "hole", "zero_phonon_line_eV": 1.66, "relaxation_energy_eV": 0.27, "mean_phonon_energy_meV": 81, "huang_rhys_factor": null, "classical_barrier_to_nonradiative_capture_eV": 1.82, "emission_peak_if_radiative_eV": 1.39, "emission_width_at_300_K_eV": 0.36}}, "bader_charges": {"method": "Bader's partition of r²SCAN's density in our DFT code, on VASP's structures and spins, in units of e. They are usually much smaller than formal charges.", "by_the_cell's_charge": {"+2": {"guest": 1.31, "atom_that_it_replaces": 2.9, "nearest_neighbours": [{"element": "C", "count": 4, "mean_charge": -2.3, "in_the_perfect_crystal": -2.89}]}, "+1": {"guest": 1.29, "atom_that_it_replaces": 2.9, "nearest_neighbours": [{"element": "C", "count": 4, "mean_charge": -2.43, "in_the_perfect_crystal": -2.89}]}, "0": {"guest": 1.24, "atom_that_it_replaces": 2.9, "nearest_neighbours": [{"element": "C", "count": 4, "mean_charge": -2.56, "in_the_perfect_crystal": -2.89}]}, "−1": {"guest": 1.19, "atom_that_it_replaces": 2.9, "nearest_neighbours": [{"element": "C", "count": 4, "mean_charge": -2.68, "in_the_perfect_crystal": -2.89}]}, "−2": {"guest": 1.16, "atom_that_it_replaces": 2.9, "nearest_neighbours": [{"element": "C", "count": 4, "mean_charge": -2.81, "in_the_perfect_crystal": -2.89}]}}}, "second_code": {"method": "Our DFT code repeated the stable states in r²SCAN as single points on VASP's structures and spins, with its own PAW files and its own energies of the elements. It then searched each for a lower electronic state, with the spin free and the atoms held. The structures, the band edges, any change in a larger supercell and any hydrogen-like estimate are taken from the first calculation, so those aren't checked.", "levels_above_valence_band": {"(+2/+1)": {"VASP_eV": 0.79, "dft_eV": 0.75, "difference_as_percent_of_the_gap": -1.1}, "(+1/0)": {"VASP_eV": 1.22, "dft_eV": 1.21, "difference_as_percent_of_the_gap": -0.4}, "(0/−1)": {"VASP_eV": 1.66, "dft_eV": 1.62, "difference_as_percent_of_the_gap": -1.1}, "(−1/−2)": {"VASP_eV": 2.08, "dft_eV": 2.06, "difference_as_percent_of_the_gap": -0.7}}, "formation_energy_from_the_elements_in_mid_gap": {"VASP_eV": 9.12, "dft_eV": 9.15, "difference_as_percent": 0.3}, "search_by_charge": {"+2": "It found no state more than 0.05 eV lower.", "+1": "It found no state more than 0.05 eV lower.", "0": "It found no state more than 0.05 eV lower.", "−1": "It found no state more than 0.05 eV lower.", "−2": "It found no state more than 0.05 eV lower."}}, "g0w0": {"method": "Our DFT code ran G₀W₀ from r²SCAN, without spin–orbit coupling, on the host's own cell, with a k-mesh of 6×6×2, and on the defect's closed shells, with the supercell's 96 sites and one k-point. A closed shell's quasiparticle gives the level with the atoms held, and our own code corrects that for the cell's size, taking its charge as a point. VASP's energy of the relaxation that follows is added where an electron leaves, and subtracted where one arrives. A level that takes several electrons at once is the mean of its steps. These levels weren't converged in the cell's size or checked against measurements, and a d or f level can depend strongly on the functional from which G₀W₀ starts.", "host's_gap_eV": 3.47, "levels": {"(−1/−2)": {"r²SCAN's_level_as_percent_of_HSE06's_gap": 66, "G₀W₀'s_level_above_its_valence_band_eV": 2.09, "as_percent_of_its_gap": 60, "steps": [{"from_charge": -2, "to_charge": -1, "G₀W₀'s_level_with_the_atoms_held_eV": 1.93, "r²SCAN's_relaxation_energy_eV": 0.3, "change_in_a_larger_supercell_eV": -0.14}]}}}}, "HSE06": {"method": {"name": "HSE06 supercell at one k-point, with the atoms relaxed from where r²SCAN left them after a search in PBEsol, and corrected for its size, with r²SCAN's changes of energy in a larger supercell of 184 atoms", "program": "Our DFT code, after the semilocal runs in VASP 6.6.1, with our own scripts for the search, the relaxations and the size correction", "known_error": "As it's run here, against 18 measured levels of s and p elements on a site (13 in Si or Ge), this method was 0.08 eV off on average, or 9% of the gap (36% at worst), and mostly too high, where guessing mid-gap is 32% off. That passed our mark. The tests of the method as it's run here weren't blind: the calculation, and our rules for which values count, were refined after results on those cases had been seen, though nothing was fitted to them."}, "values": {"host_band_gap_eV": 3.14, "stable_charges": [2, 1, 0, -1, -2], "transition_levels": [{"charges": "+2/+1", "above_valence_band_eV": 0.53, "below_conduction_band_eV": 2.61}, {"charges": "+1/0", "above_valence_band_eV": 1.08, "below_conduction_band_eV": 2.06}, {"charges": "0/-1", "above_valence_band_eV": 1.45, "below_conduction_band_eV": 1.69}, {"charges": "-1/-2", "above_valence_band_eV": 1.91, "below_conduction_band_eV": 1.23}], "capture_of_a_carrier": {"charge_before": 0, "captures": "electron", "zero_phonon_line_eV": 1.69, "relaxation_energy_eV": 0.4, "mean_phonon_energy_meV": 70, "huang_rhys_factor": 5.7, "classical_barrier_to_nonradiative_capture_eV": 1.03, "emission_peak_if_radiative_eV": 1.29, "emission_width_at_300_K_eV": 0.42}}}, "DD-RSH-CAM": {"method": {"name": "DD-RSH-CAM supercell at one k-point, with the atoms relaxed from where r²SCAN left them after a search in PBEsol, and corrected for its size, with r²SCAN's changes of energy in a larger supercell of 184 atoms", "program": "Our DFT code, after the semilocal runs in VASP 6.6.1, with our own scripts for the search, the relaxations and the size correction", "known_error": "As it's run here, against 16 measured levels of s and p elements on a site (13 in Si or Ge), this method was 0.10 eV off on average, or 10% of the gap (42% at worst), and mostly too high, where guessing mid-gap is 31% off. That passed our mark. It gave no value for 2 more. The tests of the method as it's run here weren't blind: the calculation, and our rules for which values count, were refined after results on those cases had been seen, though nothing was fitted to them."}, "values": {"host_band_gap_eV": 3.34, "stable_charges": [2, 1, 0, -1, -2], "transition_levels": [{"charges": "+2/+1", "above_valence_band_eV": 0.7, "below_conduction_band_eV": 2.64}, {"charges": "+1/0", "above_valence_band_eV": 1.25, "below_conduction_band_eV": 2.09}, {"charges": "0/-1", "above_valence_band_eV": 1.62, "below_conduction_band_eV": 1.72}, {"charges": "-1/-2", "above_valence_band_eV": 2.08, "below_conduction_band_eV": 1.25}], "capture_of_a_carrier": {"charge_before": 0, "captures": "electron", "zero_phonon_line_eV": 1.72, "relaxation_energy_eV": 0.4, "mean_phonon_energy_meV": 71, "huang_rhys_factor": 5.6, "classical_barrier_to_nonradiative_capture_eV": 1.07, "emission_peak_if_radiative_eV": 1.31, "emission_width_at_300_K_eV": 0.43}}}}, "agreement": "The functionals r²SCAN, HSE06 and DD-RSH-CAM agree that this defect can turn positive (a donor level) or negative (an acceptor level), and that it is stable at a charge of +2, +1, 0, −1 and −2. A level counts here however deep it is, and needn't dope the crystal. Of the levels that can be compared, (+2/+1) differs most: r²SCAN, HSE06 and DD-RSH-CAM put it 25%, 17% and 21% of the way up their gaps, and differ by 8% of the gap. These results aren't independent: the hybrids start from r²SCAN's structures and spins, or from each other's, and try no other charge, and r²SCAN takes HSE06's band edges.", "formation_energy_from_the_elements_in_mid_gap": {"about": "The guest comes from its element at 0 K, and any atom that it replaces returns to its own, so no compound limits their chemical potentials. The Fermi level is in the middle of HSE06's gap, and each method has its own lowest charge there. The elements have r²SCAN's structures and magnetic orders in each method, but for weak moments and moves worth under 0.05 eV, and any change that r²SCAN found in a larger supercell is added in each. Unless it's noted otherwise, the r²SCAN and rev-vdW-DF2 values are VASP's, shifted by our DFT code's difference from it on single points in r²SCAN. The HSE06 value comes from the same code and supercells as its levels, with no dispersion forces. The rev-vdW-DF2 value comes from single points in VASP on r²SCAN's structures and spins, at each charge within 0.5 eV of the lowest in r²SCAN. HSE06's and rev-vdW-DF2's formation energies haven't been checked against measurements. The charge in mid-gap is 0 in r²SCAN, −1 in HSE06, −1 in rev-vdW-DF2.", "r²SCAN": {"program": "VASP, shifted towards our DFT code", "charge": 0, "energy_eV": 9.15}, "HSE06": {"program": "our DFT code", "charge": -1, "energy_eV": 9.27, "by_charge_with_fermi_level_at_valence_band_top_eV": {"+2": 7.79, "+1": 8.32, "0": 9.4, "−1": 10.84, "−2": 12.76}}, "rev-vdW-DF2": {"program": "VASP, shifted towards our DFT code", "charge": -1, "energy_eV": 8.77}, "agreement": {"on_the_sign": "they agree", "spread_eV": 0.5, "spread_as_percent_of_the_mean_size": 6}}, "explaining_quantities": {"about": "These are for the first supercell, and the charges that came out stable, except those whose energy is only an estimate. Each functional relaxes from the last one's structure, and stops once it's predicted to gain under 8 meV more (16 in r²SCAN, after its first step), so distances may be a few hundredths of an Å off its own minimum, or still the last one's. One k-point can split bonds that should be equal, by as much as 6% for a soft centre in a narrow gap, and so a splitting of that size doesn't show a real distortion. A guest's move off its site may be false too. Orbitals are Kohn–Sham ones at the supercell's one k-point, which misses the band edges, and count from that functional's own valence-band top with no correction for the cell's charge, so they aren't transition levels. The nearest atoms needn't all be bonded.", "host_band_edges_on_r²SCAN's_structure_with_the_mean_potentials_aligned": {"r²SCAN": {"valence_band_top_eV": 0.0, "conduction_band_bottom_eV": 2.61}, "HSE06": {"valence_band_top_eV": -0.48, "conduction_band_bottom_eV": 2.66}}, "host_static_permittivity_in_r²SCAN_principal_values": [9.8, 9.8, 10.4], "r²SCAN": {"moments_and_shares": "within VASP's atomic spheres", "nearest_atoms_of_the_replaced_atom_Å": {"C": [1.88, 1.88, 1.88, 1.89]}, "by_charge": {"+2": {"is_settled": false, "nearest_atoms_Å": {"C": [2.4, 2.4, 2.4, 2.4]}, "guest_off_its_site_Å": 0.02, "largest_move_of_a_host_atom_Å": 0.53, "the_cell's_moment_μB": 4, "moment_on_the_guest_μB": 0.22, "highest_filled_orbital": {"eV": -0.25, "percent_on_the_guest": 0}, "lowest_empty_orbital": {"eV": 0.93, "percent_on_the_guest": 10}}, "+1": {"nearest_atoms_Å": {"C": [2.37, 2.38, 2.42, 2.43]}, "guest_off_its_site_Å": 0.03, "largest_move_of_a_host_atom_Å": 0.54, "the_cell's_moment_μB": 3, "moment_on_the_guest_μB": 0.18, "highest_filled_orbital": {"eV": 0.68, "percent_on_the_guest": 11}, "lowest_empty_orbital": {"eV": 1.05, "percent_on_the_guest": 17}}, "0": {"nearest_atoms_Å": {"C": [2.37, 2.38, 2.4, 2.43]}, "guest_off_its_site_Å": 0.17, "largest_move_of_a_host_atom_Å": 0.58, "the_cell's_moment_μB": 2, "moment_on_the_guest_μB": 0.13, "highest_filled_orbital": {"eV": 0.8, "percent_on_the_guest": 12}, "lowest_empty_orbital": {"eV": 1.32, "percent_on_the_guest": 16}}, "-1": {"nearest_atoms_Å": {"C": [2.37, 2.38, 2.43, 2.43]}, "guest_off_its_site_Å": 0.2, "largest_move_of_a_host_atom_Å": 0.61, "the_cell's_moment_μB": 1, "moment_on_the_guest_μB": 0.07, "highest_filled_orbital": {"eV": 0.97, "percent_on_the_guest": 15}, "lowest_empty_orbital": {"eV": 1.49, "percent_on_the_guest": 17}}, "-2": {"nearest_atoms_Å": {"C": [2.41, 2.42, 2.42, 2.45]}, "guest_off_its_site_Å": 0.09, "largest_move_of_a_host_atom_Å": 0.65, "the_cell's_moment_μB": 0, "highest_filled_orbital": {"eV": 1.13, "percent_on_the_guest": 14}, "lowest_empty_orbital": {"eV": 3.07, "percent_on_the_guest": 1}}}}, "HSE06": {"moments_and_shares": "Hirshfeld's and Voronoi's, in our DFT code", "nearest_atoms_of_the_replaced_atom_Å": {"C": [1.88, 1.88, 1.88, 1.89]}, "by_charge": {"+2": {"nearest_atoms_Å": {"C": [2.39, 2.4, 2.4, 2.41]}, "guest_off_its_site_Å": 0.01, "largest_move_of_a_host_atom_Å": 0.53, "the_cell's_moment_μB": 4, "moment_on_the_guest_μB": 0.49, "highest_filled_orbital": {"eV": -0.27, "percent_on_the_guest": 0}, "lowest_empty_orbital": {"eV": 1.44, "percent_on_the_guest": 6}}, "+1": {"nearest_atoms_Å": {"C": [2.38, 2.39, 2.4, 2.4]}, "guest_off_its_site_Å": 0.11, "largest_move_of_a_host_atom_Å": 0.55, "the_cell's_moment_μB": 3, "moment_on_the_guest_μB": 0.37, "highest_filled_orbital": {"eV": 0.53, "percent_on_the_guest": 9}, "lowest_empty_orbital": {"eV": 1.67, "percent_on_the_guest": 8}}, "0": {"nearest_atoms_Å": {"C": [2.37, 2.4, 2.4, 2.41]}, "guest_off_its_site_Å": 0.15, "largest_move_of_a_host_atom_Å": 0.58, "the_cell's_moment_μB": 2, "moment_on_the_guest_μB": 0.26, "highest_filled_orbital": {"eV": 0.73, "percent_on_the_guest": 10}, "lowest_empty_orbital": {"eV": 1.89, "percent_on_the_guest": 10}}, "-1": {"nearest_atoms_Å": {"C": [2.39, 2.4, 2.4, 2.4]}, "guest_off_its_site_Å": 0.15, "largest_move_of_a_host_atom_Å": 0.65, "the_cell's_moment_μB": 1, "moment_on_the_guest_μB": 0.13, "highest_filled_orbital": {"eV": 0.91, "percent_on_the_guest": 11}, "lowest_empty_orbital": {"eV": 2.24, "percent_on_the_guest": 10}}, "-2": {"nearest_atoms_Å": {"C": [2.41, 2.41, 2.41, 2.45]}, "guest_off_its_site_Å": 0.08, "largest_move_of_a_host_atom_Å": 0.63, "the_cell's_moment_μB": 0, "highest_filled_orbital": {"eV": 1.1, "percent_on_the_guest": 9}, "lowest_empty_orbital": {"eV": 3.6, "percent_on_the_guest": 0}}}}, "DD-RSH-CAM": {"moments_and_shares": "Hirshfeld's and Voronoi's, in our DFT code", "nearest_atoms_of_the_replaced_atom_Å": {"C": [1.88, 1.88, 1.88, 1.89]}, "by_charge": {"+2": {"nearest_atoms_Å": {"C": [2.39, 2.4, 2.4, 2.41]}, "guest_off_its_site_Å": 0.01, "largest_move_of_a_host_atom_Å": 0.53, "the_cell's_moment_μB": 4, "moment_on_the_guest_μB": 0.49, "highest_filled_orbital": {"eV": -0.27, "percent_on_the_guest": 0}, "lowest_empty_orbital": {"eV": 1.75, "percent_on_the_guest": 6}}, "+1": {"nearest_atoms_Å": {"C": [2.39, 2.39, 2.4, 2.41]}, "guest_off_its_site_Å": 0.11, "largest_move_of_a_host_atom_Å": 0.56, "the_cell's_moment_μB": 3, "moment_on_the_guest_μB": 0.38, "highest_filled_orbital": {"eV": 0.54, "percent_on_the_guest": 9}, "lowest_empty_orbital": {"eV": 1.98, "percent_on_the_guest": 8}}, "0": {"nearest_atoms_Å": {"C": [2.38, 2.4, 2.4, 2.41]}, "guest_off_its_site_Å": 0.15, "largest_move_of_a_host_atom_Å": 0.58, "the_cell's_moment_μB": 2, "moment_on_the_guest_μB": 0.26, "highest_filled_orbital": {"eV": 0.74, "percent_on_the_guest": 10}, "lowest_empty_orbital": {"eV": 2.21, "percent_on_the_guest": 10}}, "-1": {"nearest_atoms_Å": {"C": [2.39, 2.4, 2.4, 2.41]}, "guest_off_its_site_Å": 0.15, "largest_move_of_a_host_atom_Å": 0.65, "the_cell's_moment_μB": 1, "moment_on_the_guest_μB": 0.13, "highest_filled_orbital": {"eV": 0.92, "percent_on_the_guest": 11}, "lowest_empty_orbital": {"eV": 2.56, "percent_on_the_guest": 10}}, "-2": {"nearest_atoms_Å": {"C": [2.41, 2.41, 2.41, 2.45]}, "guest_off_its_site_Å": 0.07, "largest_move_of_a_host_atom_Å": 0.63, "the_cell's_moment_μB": 0, "highest_filled_orbital": {"eV": 1.1, "percent_on_the_guest": 9}, "lowest_empty_orbital": {"eV": 3.81, "percent_on_the_guest": 0}}}}}, "structure": {"host": {"relaxed_in": "r²SCAN", "relaxed_by": "our DFT code", "cell": {"a": 3.078, "c": 10.077}, "sites": [["Si", "2a", 0, 0, 0], ["Si", "2b", "1/3", "2/3", 0.2501], ["C", "2a", 0, 0, 0.1874], ["C", "2b", "1/3", "2/3", 0.4381]], "starting_structure": "a calculated one from the Alexandria database"}, "defect_in_r²SCAN": {"supercell_vectors_Å": [[0.0, 0.0, 10.077], [9.233, 5.331, 0.0], [0.0, 10.662, 0.0]], "the_16_nearest_atoms_from_the_guest_by_charge_Å": {"+2, not settled": [["C", 1.96, 1.13, -0.8], ["C", -1.96, 1.13, -0.8], ["C", 0.0, 0.0, 2.4], ["C", 0.0, -2.26, -0.8], ["C", 0.0, 0.0, -3.05], ["Si", 1.59, 2.76, -0.01], ["Si", 3.19, 0.0, -0.01], ["Si", -1.6, 2.76, -0.01], ["Si", 1.59, -2.77, -0.01], ["Si", -3.2, -0.01, -0.01], ["Si", -0.01, 1.84, 2.61], ["Si", -1.6, -2.77, -0.01], ["Si", 1.59, -0.93, 2.61], ["Si", -1.6, -0.93, 2.61], ["Si", 1.62, 0.93, -2.62], ["Si", -1.62, 0.93, -2.62]], "+1": [["C", 0.03, -2.25, -0.77], ["C", -1.93, 1.15, -0.77], ["C", 1.99, 1.15, -0.78], ["C", 0.02, 0.02, 2.43], ["C", 0.02, 0.01, -3.03], ["Si", -1.55, -2.74, 0.0], ["Si", -3.15, 0.03, 0.0], ["Si", 0.03, -1.86, -2.56], ["Si", -1.6, 0.96, -2.56], ["Si", 1.6, -2.75, 0.0], ["Si", -1.59, 2.76, 0.0], ["Si", -1.57, -0.91, 2.63], ["Si", 1.64, 0.95, -2.59], ["Si", 3.21, 0.01, 0.01], ["Si", 1.61, 2.77, 0.01], ["Si", 1.61, -0.91, 2.62]], "0": [["C", -1.98, 0.99, -0.87], ["C", 1.99, 0.96, -0.87], ["C", 0.02, -0.17, 2.4], ["C", 0.03, -2.29, -0.81], ["Si", -1.58, 2.61, -0.07], ["Si", 1.65, 2.58, -0.09], ["Si", 0.03, 1.68, 2.57], ["C", 0.02, -0.14, -3.11], ["Si", -3.17, -0.15, -0.07], ["Si", -1.57, -1.08, 2.56], ["Si", -1.6, 0.78, -2.65], ["Si", 1.65, 0.78, -2.62], ["Si", 3.2, -0.13, -0.1], ["Si", 1.61, -1.08, 2.56], ["Si", -1.5, -2.88, -0.09], ["Si", 0.02, -2.01, -2.57]], "-1": [["C", 1.87, 1.08, -0.97], ["C", -0.16, -0.1, 2.37], ["C", -2.02, 1.01, -0.89], ["C", -0.14, -2.26, -0.89], ["Si", 1.48, 2.66, -0.15], ["Si", 3.05, -0.06, -0.15], ["Si", -0.15, 1.73, 2.52], ["Si", 1.42, -1.0, 2.52], ["Si", -1.74, 2.62, -0.15], ["Si", 1.4, -2.82, -0.15], ["Si", 1.48, 0.85, -2.71], ["Si", -1.73, -1.0, 2.51], ["C", -0.13, -0.08, -3.21], ["Si", -3.27, -0.05, -0.15], ["Si", -1.67, -2.81, -0.15], ["Si", -1.74, 0.84, -2.65]], "-2": [["C", -1.94, 1.13, -0.89], ["C", 0.01, -2.25, -0.89], ["C", 1.95, 1.12, -0.89], ["C", 0.01, 0.0, 2.45], ["Si", -1.55, -0.9, 2.56], ["Si", 0.01, 1.8, 2.56], ["Si", 1.56, -0.9, 2.55], ["Si", -3.14, 0.05, -0.11], ["Si", -1.53, -2.75, -0.11], ["Si", -1.6, 2.71, -0.11], ["Si", 1.62, 2.7, -0.12], ["Si", 1.54, -2.75, -0.12], ["Si", 3.15, 0.05, -0.12], ["C", 0.0, 0.0, -3.2], ["Si", -1.6, 0.93, -2.63], ["Si", 0.01, -1.85, -2.63]]}}}, "notes": {"on all the methods": ["Charges from +2 to −2 were calculated, in a supercell of 96 atoms whose images lie 10.1 Å apart. There, at one mean-value k-point, away from Γ, VASP relaxed 85 defect structures with PBEsol, and then, with r²SCAN, the best at each charge that the defect held. A relaxation stops, often at its first step in the second functional, once it is predicted to gain under 4 meV more in the first or 8 meV in the second (16 after its first step), and that gain is counted. One that runs out of steps may have up to 50 meV left. The size correction (after Kumagai and Oba) uses a static permittivity of 9.8 to 10.4 by axis. Of the structures in PBEsol, 20 began from random distortions on the reported site, at charges of +2, +1, 0, −1 and −2. Where PBEsol left other forms near the best there, the lowest few were relaxed in r²SCAN too. That stage found no clearly lower state that is counted. Each of two sites of Si had its own search through the charges. The numbers here are for the site Si1, on which the defect costs least in r²SCAN, to within 0.05 eV, at a charge of 0.", "The levels on the other site are only for information, and are from r²SCAN's energies in the first supercell, counted from HSE06's valence-band top. On Si2 it costs 0.47 eV more in mid-gap, and has (+2/+1) at 1.04 eV; (+1/0) at 1.37 eV; (0/−1) at 1.89 eV; (−1/−2) at 2.57 eV.", "Only the nearest neighbours are listed, so longer bonds may be left out.", "An element's sites are numbered in the order in which the structure lists them.", "Every value leaves out spin–orbit coupling, which in r²SCAN hardly changes the host's gap.", "The host was relaxed with its symmetry kept. On a coarser k-mesh that both codes took, VASP's gap with the supercell's PAW files differs from our DFT code's in HSE06 by +0.004 eV (+0.1%), and in DD-RSH-CAM by +0.027 eV (+0.8%).", "DD-RSH-CAM's share of exact exchange comes from the electronic permittivity in r²SCAN, and wasn't made self-consistent. Fitted to the screening in the random-phase approximation on r²SCAN's bands, its inverse range is 1.45 Å⁻¹.", "The search can still miss a lower structure. In 91 settled defects of a random sample, twelve further random starting structures at each charge that they held lowered the least energy at some Fermi level by over 0.1 eV in 11, in r²SCAN's first supercell. The median of those falls was 0.4 eV (17% of the gap), and the largest 1.9 eV. Counting unstable charges too, 27 of 424 states fell by over 0.1 eV. This record's values include no such further random structures.", "To scale any error here, 0.1 eV is 3.2% of this crystal's gap in HSE06. The tests and other runs of ours that the methods' notes cite mostly used earlier builds of the programs."], "on r²SCAN": ["Aligned by the mean electrostatic potential, HSE06's valence-band top lies 0.48 eV below r²SCAN's, and its conduction-band bottom 0.05 eV above r²SCAN's, whose gap is 2.61 eV with the supercell's settings. Unless it is said below, a deep level stays put while those edges move, so its depth changes by that edge's shift.", "With r²SCAN, VASP also relaxed the states that are stable or nearly so in a larger supercell, of 184 atoms whose images lie 13.0 Å apart, and corrected them likewise. That changed their energies by −0.12 eV at +2, −0.16 eV at +1, −0.16 eV at 0, −0.27 eV at −1, −0.18 eV at −1 with the hole trapped and −0.42 eV at −2. The results include those changes, while the structures and the relaxation that follows a capture are the first cell's. Any other charge takes the change of the nearest one that was repeated without a trapped carrier. Counting from the valence-band top, the first cell alone gave (+2/+1) at 0.82 eV; (+1/0) at 1.22 eV; (0/−1) at 1.77 eV; (−1/−2) at 2.22 eV. A still larger cell might move (0/−1), (−1/−2) and the formation energy by up to as much again, either way.", "At a charge of −2, it has 4 C at 2.41 to 2.45 Å, where Si had 4 C at 1.88 Å. At a charge of −1, with one unpaired electron and 59% of the atoms' spin on two C, it has 4 C at 2.37 to 2.43 Å, where Si had 4 C at 1.88 Å. At a charge of 0, with two unpaired electrons and 56% of the atoms' spin on two C, it has 4 C at 2.37 to 2.43 Å, where Si had 4 C at 1.88 Å. At a charge of +1, with three unpaired electrons and 70% of the atoms' spin on four C and one Ba, it has 4 C at 2.37 to 2.43 Å, where Si had 4 C at 1.88 Å. At a charge of +2, with four unpaired electrons and 71% of the atoms' spin on four C and one Ba, it has 4 C at 2.40 Å, where Si had 4 C at 1.88 Å.", "At a charge of −1 the defect can capture a hole from the valence-band top, which frees 1.66 eV. The atoms then move, by 2.3 amu^½ Å in mass-weighted distance, and give 0.27 eV to phonons, so the emission peaks at 1.39 eV. Of that relaxation, 0.09 eV is the correction for the cell's size, mostly for the ions' polarisation beyond it. The motion and its forces are only those within the cell. By the forces that set off that motion, the phonons' mean energy is 81 meV. That makes the band 0.34 eV wide at half its height in the cold, and 0.36 eV at 300 K. The two states' parabolas cross 1.8 eV up, which is the classical barrier to capture without light. Any error in HSE06's gap passes into these energies. Stiff modes rule the phonons' mean energy, and far softer ones the atoms' motion, so that Huang–Rhys factor can't be trusted. In our tests of an earlier version of this method in GaN, emission peaks were 0.15 to 0.9 eV too low, or 4 to 26% of its gap.", "The spin isn't settled, since in the first supercell, with two unpaired electrons the charge of +2 lies only about 0.01 eV higher than with four.", "The supercell's shape and volume were held, and the strain around this Ba reaches its images, so the formation energies may be too high or too low.", "HSE06 often makes so wide a gap too narrow, by a few tenths of an eV or, in the widest, by over 2 eV, so levels may lie further from one edge or both than is given, and one just inside the true gap may be missed. The edges' error also passes into the formation energies of charged states, and of those with a shallow or localised carrier.", "The chemical potentials rest on energies at 0 K in r²SCAN, by our DFT code, of the elements, the host and any competing phases, each relaxed within its symmetry and searched for lower magnetic states in small cells. Those phases were picked from lists of known and predicted crystals by earlier calculations and learned potentials' estimates, so one may have been missed. Unmeasured cells that seem to be only the host with a little of the guest weren't counted.", "The potentials depend on a compound of which our lists have no measured structure. If it isn't really so stable, the defect would usually cost less."], "on HSE06": ["Our DFT code then relaxed the perfect cell and eight of the defect's structures in HSE06, on the same lattice. The perfect cell's atoms hardly moved. The valence-band top and the gap of 3.14 eV are HSE06's by our DFT code for the crystal's own cell, whose atoms were relaxed likewise, but on a k-mesh and with its symmetry kept. That hardly changed the gap.", "At each structure's end our DFT code searched for a lower electronic state, with the net spin free. The atoms were held in that search, so it can miss a state that is lower only once they have moved. For the states that count it found none more than 0.03 eV lower.", "With r²SCAN, VASP also relaxed the states that are stable or nearly so in a larger supercell, of 184 atoms whose images lie 13.0 Å apart, and corrected them likewise. That changed their energies by −0.12 eV at +2, −0.16 eV at +1, −0.16 eV at 0, −0.27 eV at −1 and −0.42 eV at −2. HSE06 wasn't run in that cell, and its energies at those charges are given the same changes. A still larger cell might move a level by up to as much again, either way. Any other charge takes the change of the nearest one that was repeated without a trapped carrier. Where its own hole is spread and not trapped, that state takes the change of the one without it.", "As the Fermi level rises through the gap, the defect's charge goes from +2 to +1, then 0, then −1, then −2. (+2/+1) lies 0.53 eV above the valence-band top and 2.61 eV below the conduction-band bottom. (+1/0) lies 1.08 eV above the valence-band top and 2.06 eV below the conduction-band bottom. (0/−1) lies 1.45 eV above the valence-band top and 1.69 eV below the conduction-band bottom. (−1/−2) lies 1.91 eV above the valence-band top and 1.23 eV below the conduction-band bottom.", "Counting from the valence-band top, the study from r²SCAN's energies, in the same gap, has (+2/+1) at 0.79 eV; (+1/0) at 1.22 eV; (0/−1) at 1.66 eV; (−1/−2) at 2.08 eV.", "At a charge of −2, it has 4 C at 2.41 to 2.45 Å, where Si had 4 C at 1.88 Å. At a charge of −1, with one unpaired electron and 47% of the atoms' spin on one C, it has 4 C at 2.40 Å, where Si had 4 C at 1.88 Å. At a charge of 0, with two unpaired electrons and 63% of the atoms' spin on two C and one Ba, it has 4 C at 2.37 to 2.41 Å, where Si had 4 C at 1.88 Å. At a charge of +1, with three unpaired electrons and 63% of the atoms' spin on three C and one Ba, it has 4 C at 2.39 Å, where Si had 4 C at 1.88 Å. At a charge of +2, with four unpaired electrons and 63% of the atoms' spin on four C and one Ba, it has 4 C at 2.40 Å, where Si had 4 C at 1.88 Å.", "The defect's own relaxation in HSE06 gained 0.01 eV at +2, 0.12 eV at +1, 0.06 eV at 0, 0.02 eV at −1 and 0.00 eV at −2.", "At a charge of 0 the defect can capture an electron from the conduction-band bottom, which frees 1.69 eV. The atoms then move, by 2.0 amu^½ Å in mass-weighted distance, and give 0.40 eV to phonons, so the emission peaks at 1.29 eV. Of that relaxation, 0.09 eV is the correction for the cell's size, mostly for the ions' polarisation beyond it. The motion and its forces are only those within the cell. By the forces that set off that motion, the phonons' mean energy is 70 meV, and so the Huang–Rhys factor is 5.7. That makes the band 0.40 eV wide at half its height in the cold, and 0.42 eV at 300 K. The two states' parabolas cross 1.0 eV up, which is the classical barrier to capture without light. Any error in HSE06's gap passes into these energies. Stiff modes rule the phonons' mean energy, so the Huang–Rhys factor is a lower bound. This hybrid's light, as it's calculated here, wasn't checked against measurement.", "HSE06 often makes so wide a gap too narrow, by a few tenths of an eV or, in the widest, by over 2 eV, so levels may lie further from one edge or both than is given, and one just inside the true gap may be missed.", "The search can miss holes that are trapped on separate anions, and the hybrid was given a further start for them only where its notes say so, on one choice of atoms. So a state with several holes may lie lower than any here, by some tenths of an eV or more, which would move or add levels on the valence band's side."], "on DD-RSH-CAM": ["Our DFT code then relaxed the perfect cell and eight of the defect's structures in DD-RSH-CAM, on the same lattice. The perfect cell's atoms hardly moved. The valence-band top and the gap of 3.34 eV are DD-RSH-CAM's by our DFT code for the crystal's own cell, whose atoms were relaxed likewise, but on a k-mesh and with its symmetry kept. That hardly changed the gap. DD-RSH-CAM's share of exact exchange falls from 100% at short range to 15% at long range, which is the inverse of the crystal's electronic permittivity, and is half way between at 0.3 Å.", "At each structure's end our DFT code searched for a lower electronic state, with the net spin free. The atoms were held in that search, so it can miss a state that is lower only once they have moved. For the states that count it found none more than 0.03 eV lower.", "With r²SCAN, VASP also relaxed the states that are stable or nearly so in a larger supercell, of 184 atoms whose images lie 13.0 Å apart, and corrected them likewise. That changed their energies by −0.12 eV at +2, −0.16 eV at +1, −0.16 eV at 0, −0.27 eV at −1 and −0.42 eV at −2. DD-RSH-CAM wasn't run in that cell, and its energies at those charges are given the same changes. A still larger cell might move a level by up to as much again, either way. Any other charge takes the change of the nearest one that was repeated without a trapped carrier. Where its own hole is spread and not trapped, that state takes the change of the one without it.", "As the Fermi level rises through the gap, the defect's charge goes from +2 to +1, then 0, then −1, then −2. (+2/+1) lies 0.70 eV above the valence-band top and 2.64 eV below the conduction-band bottom. (+1/0) lies 1.25 eV above the valence-band top and 2.09 eV below the conduction-band bottom. (0/−1) lies 1.62 eV above the valence-band top and 1.72 eV below the conduction-band bottom. (−1/−2) lies 2.08 eV above the valence-band top and 1.25 eV below the conduction-band bottom.", "Counting from the valence-band top, the study from r²SCAN's energies, in HSE06's gap of 3.1 eV, has (+2/+1) at 0.79 eV; (+1/0) at 1.22 eV; (0/−1) at 1.66 eV; (−1/−2) at 2.08 eV. That puts (+2/+1) 2.35 eV, (+1/0) 1.92 eV, (0/−1) 1.48 eV and (−1/−2) 1.06 eV below HSE06's conduction-band bottom.", "At a charge of −2, it has 4 C at 2.41 to 2.45 Å, where Si had 4 C at 1.88 Å. At a charge of −1, with one unpaired electron and 47% of the atoms' spin on one C, it has 4 C at 2.40 Å, where Si had 4 C at 1.88 Å. At a charge of 0, with two unpaired electrons and 63% of the atoms' spin on two C and one Ba, it has 4 C at 2.38 to 2.41 Å, where Si had 4 C at 1.88 Å. At a charge of +1, with three unpaired electrons and 64% of the atoms' spin on three C and one Ba, it has 4 C at 2.40 Å, where Si had 4 C at 1.88 Å. At a charge of +2, with four unpaired electrons and 64% of the atoms' spin on four C and one Ba, it has 4 C at 2.40 Å, where Si had 4 C at 1.88 Å.", "The defect's own relaxation in DD-RSH-CAM gained 0.01 eV at +2, 0.12 eV at +1, 0.06 eV at 0, 0.02 eV at −1 and 0.00 eV at −2.", "At a charge of 0 the defect can capture an electron from the conduction-band bottom, which frees 1.72 eV. The atoms then move, by 1.9 amu^½ Å in mass-weighted distance, and give 0.40 eV to phonons, so the emission peaks at 1.31 eV. Of that relaxation, 0.09 eV is the correction for the cell's size, mostly for the ions' polarisation beyond it. The motion and its forces are only those within the cell. By the forces that set off that motion, the phonons' mean energy is 71 meV, and so the Huang–Rhys factor is 5.6. That makes the band 0.40 eV wide at half its height in the cold, and 0.43 eV at 300 K. The two states' parabolas cross 1.1 eV up, which is the classical barrier to capture without light. Any error in DD-RSH-CAM's gap passes into these energies. Stiff modes rule the phonons' mean energy, so the Huang–Rhys factor is a lower bound. This hybrid's light, as it's calculated here, wasn't checked against measurement.", "The search can miss holes that are trapped on separate anions, and the hybrid was given a further start for them only where its notes say so, on one choice of atoms. So a state with several holes may lie lower than any here, by some tenths of an eV or more, which would move or add levels on the valence band's side."]}, "run_times": ["HSE06 single point, with a search for lower states, in our DFT code (96 atoms): 147 s on 8 vCPUs (AMD EPYC).", "HSE06 relaxation, with a search for lower states, in our DFT code (96 atoms): 65 s on 8 vCPUs (AMD EPYC).", "HSE06 band edges of the host in our DFT code, 2 runs (8 atoms): 6 to 9 s each on 16 vCPUs (AMD EPYC).", "HSE06 relaxation of the host's own cell in our DFT code (8 atoms): 11 s on 8 vCPUs (AMD EPYC).", "HSE06 relaxation, with a search for lower states, in our DFT code, 8 runs (96 atoms): 16 to 26 s each on one H200.", "DD-RSH-CAM single point, with a search for lower states, in our DFT code (96 atoms): 237 s on 8 vCPUs (AMD EPYC).", "DD-RSH-CAM relaxation, with a search for lower states, in our DFT code (96 atoms): 75 s on 8 vCPUs (AMD EPYC).", "DD-RSH-CAM band edges of the host in our DFT code, 2 runs (8 atoms): 7 to 9 s each on 16 vCPUs (AMD EPYC).", "DD-RSH-CAM relaxation of the host's own cell in our DFT code (8 atoms): 19 s on 8 vCPUs (AMD EPYC).", "DD-RSH-CAM relaxation, with a search for lower states, in our DFT code, 8 runs (96 atoms): 17 to 38 s each on one H200.", "HSE06 single point, with a search for lower states, in our DFT code (96 atoms): 17 s on one H200.", "DD-RSH-CAM single point, with a search for lower states, in our DFT code (96 atoms): 22 s on one H200.", "HSE06 single point of a reference in our DFT code, 2 runs (1 to 2 atoms): 7 to 29 s each on 8 vCPUs (AMD EPYC, Intel Xeon).", "r²SCAN single point, with a search for lower states, in our DFT code, 6 runs (96 atoms): 39 to 167 s each on 8 vCPUs (AMD EPYC, Intel Xeon).", "r²SCAN single point of a reference in our DFT code, 2 runs (1 to 2 atoms): 2 to 6 s each on 8 vCPUs (AMD EPYC, Intel Xeon).", "G₀W₀ of the host in our DFT code (8 atoms): 7 s on 16 vCPUs (AMD EPYC).", "G₀W₀ of a doped supercell in our DFT code (96 atoms): 49 s on 16 vCPUs (AMD EPYC)."]}